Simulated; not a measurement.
{"formula": "FePd3", "space_group": "Pm-3m", "property": "relaxed structure and ground state", "method": {"name": "HSEsol", "program": "dft", "in_general": "The crystal is relaxed with density functional theory in a plane-wave PAW code, using HSEsol, a hybrid of PBEsol with a quarter of exact exchange at short range, with spin. DFT starts from a learned potential's guess (PET-MAD or PET-OMat) where that lies near the starting structure, and from the starting structure too where the guess goes far. A few collinear magnetic orders are tried wherever a moment survives, and the relaxation keeps the starting symmetry unless such an order lowers it. All this is at 0 K, for perfectly ordered crystals, without zero-point energy, spin–orbit coupling, a Hubbard U or long-range dispersion forces. Here r²SCAN relaxes each crystal first and searches its magnetic orders. HSEsol then relaxes it again on a coarser k-mesh, and its energy is corrected to the usual mesh by the change that r²SCAN shows between the two. In HSE06, where we tested it, that leaves an error of about 2 meV per atom in an insulator, and up to 20 in a metal. Where both functionals give a crystal no moments and a gap of over 0.15 eV, and r²SCAN shows that the coarser mesh displaces its structure, that is corrected in the same way.", "caveats": ["In a magnetic alloy or element, HSEsol has several states of the d orbitals, and one of lower symmetry may lie below this one. In our tests in HSE06 one did in four of eight such metals, by 0.04 to 0.21 eV per atom. Opposed spins can themselves lower the symmetry and reach such a state, so the difference between the two orders may be off by as much.", "HSEsol keeps HSE06's screening length, which HSE06's authors chose partly by its agreement with 13 solids' measured band gaps."]}, "notes": ["In a magnetic alloy or element, HSEsol has several states of the d orbitals, and one of lower symmetry may lie below this one. In our tests in HSE06 one did in four of eight such metals, by 0.04 to 0.21 eV per atom. Opposed spins can themselves lower the symmetry and reach such a state, so the difference between the two orders may be off by as much.", "HSEsol began from r²SCAN's result, and ran on a coarser k-mesh. Its energy is corrected to the usual mesh by the change that r²SCAN shows between the two, which in a metal leaves it uncertain by 5 to 20 meV per atom."], "structure": {"cell": {"a": 3.829}, "sites": [["Fe", "1a", 0, 0, 0], ["Pd", "3c", 0, 0.5, 0.5]], "relaxed_in": "HSEsol", "starting_structure": "a calculated one from the Materials Project", "before_relaxation": {"space_group": "Pm-3m", "cell": {"a": 3.865}, "sites": [["Fe", "1a", 0, 0, 0], ["Pd", "3c", 0, 0.5, 0.5]]}}, "values": {"volume_Å3_per_atom": 14.04, "density_g_per_cm3": 11.09, "formation_energy_eV_per_atom": -0.311, "band_gap_eV": 0.0, "magnetic_order": "ferromagnetic", "net_spin_moment_μB_per_formula_unit": 4.66, "largest_atomic_spin_moment_μB": 3.81}, "notes_on_the_results": {"notes": ["Relaxed FePd₃: space group Pm-3m, 4 atoms in the primitive cell, 14.04 Å³ per atom, 11.09 g/cm³", "Neighbours: Fe has 12 Pd at 2.71 Å [cuboctahedron]. Pd has 4 Fe at 2.71 Å and 8 Pd at 2.71 Å [cuboctahedron]. The shortest Fe–Fe distance is 3.83 Å.", "Formation energy: −0.311 eV per atom, from ferromagnetic bcc Fe (space group Im-3m) and fcc Pd (space group Fm-3m, ferromagnetic in the lowest state that our search found in HSEsol, unlike the real metal).", "Magnetism: ferromagnetic, with a net moment of 4.66 μB per formula unit (μ₀M = 0.967 T). The moments within atomic spheres, whose radii are about 0.4 of each atom's shortest bond and so grow with it, are Fe 3.81, Pd 0.37 μB. r²SCAN searched the magnetic orders from seven collinear starts, and its best with opposed spins was then relaxed in HSEsol too. In HSEsol that lies 153 meV per Fe above parallel spins, give or take 80 on these k-meshes. In r²SCAN itself, the best order with opposed spins lies 87 meV per Fe above parallel spins.", "r²SCAN had relaxed the crystal to 14.38 Å³ per atom.", "Band gap (HSEsol): none, so it is a metal."]}, "run_times": {"this_calculation": ["r²SCAN single point, 15 runs: from 3 s (4 atoms, 256 k-points, spin-polarised) to 41 s (16 atoms, 256 k-points, spin-polarised, light settings) on 4 vCPUs, summing to 2.7 min.", "r²SCAN relaxation, 3 runs (spin-polarised, 5 steps): from 14 s (4 atoms, 686 k-points) to 55 s (4 atoms, 3,456 k-points) on 4 vCPUs, summing to 97 s.", "r²SCAN single point (4 atoms, 9×9×9 k-mesh, spin-polarised, light settings): 8 s on 4 vCPUs (Intel Xeon 6975P-C).", "HSEsol single point, 4 runs (spin-polarised): from 38 s (4 atoms, 432 k-points) to 2.8 min (8 atoms, 216 k-points) on 16 vCPUs, summing to 6.8 min.", "HSEsol relaxation, 2 runs (spin-polarised): 2.3 min (4 atoms, 432 k-points, 5 steps) and 11 min (8 atoms, 216 k-points, 6 steps) on 16 vCPUs (AMD EPYC).", "Together these used 5.6 vCPU-hours."]}}